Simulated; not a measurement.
{"formula": "Ag2BiSbSe4", "space_group": "Imma", "property": "point defect", "of": {"defect": "Pb on Bi's site"}, "method": {"name": "r²SCAN supercell at one k-point, searched from several starting structures in PBEsol, corrected for its size, and set against HSE06's band edges", "program": "VASP 6.6.1, with our DFT code for the band edges and the permittivity, and pydefect 0.10.1 for the correction", "known_error": "Twenty-four acceptors' levels were 0.26 eV from measured ones on average, and mostly too deep; formation energies were 0.5 eV off for Schottky and Frenkel pairs, nearly all in halides, and a like calculation of neutral oxygen vacancies was 0.8 eV off."}, "notes": ["Charges from +1 to −1 were calculated, in a supercell of 64 atoms whose images lie 11.6 Å apart. There, at one mean-value k-point, away from Γ, VASP relaxed eight defect structures with PBEsol, and then, with r²SCAN, the best at each charge that the defect held. A relaxation stops, often at its first step in the second functional, once it is predicted to gain under 4 meV more in the first or 8 meV in the second, and that gain is counted. One that runs out of steps may have up to 50 meV left. The size correction (after Kumagai and Oba) uses a static permittivity of 80 to over 200 by axis.", "Spin–orbit coupling is left out, and could move a level in the 6p shell of Pb by half an eV or more, though hardly one in its 6s shell.", "Only the nearest neighbours are listed, so longer bonds may be left out.", "The remaining notes are on the crystal's structure and ground state.", "r²SCAN puts Cu's and Ag's filled d levels too high, so such a compound's gap is typically 0.6 to 1.1 eV too narrow, and can close."], "caution": "Some of these results are doubtful; see the notes after them.", "structure": {"cell": {"a": 8.181, "b": 8.224, "c": 11.604}, "sites": [["Ag", "4a", 0, 0, 0], ["Ag", "4c", 0.25, 0.25, 0.25], ["Bi", "4b", 0, 0, 0.5], ["Sb", "4d", 0.25, 0.25, 0.75], ["Se", "8h", 0, 0.0015, 0.246], ["Se", "8i", 0.2419, 0.25, 0.0007]], "relaxed_in": "r²SCAN", "starting_structure": "a calculated one from the Alexandria database"}, "values": {"host_band_gap_eV": 0.66, "stable_charges": [0, -1], "transition_levels": [{"charges": "0/-1", "above_valence_band_eV": 0.0, "below_conduction_band_eV": 0.66, "kind": "shallow acceptor"}], "formation_energy_with_fermi_level_at_valence_band_top_eV": {"0": 0.16, "-1": 0.16}, "formation_energy_with_fermi_level_in_mid_gap_eV": -0.17, "growth_for_these_energies": {"favours_the_defect": "most", "chemical_potentials_from_elements_at_0_K_eV": {"Pb": -1.31, "Bi": -1.02}, "in_equilibrium_with": ["the phases into which the crystal would decompose, in its place", "solid AgBiSe₂ from the Materials Project", "solid AgSbSe₂ (structure by analogy)", "solid AgSe₂ (structure by analogy)", "solid PbSe from the Materials Project", "solid Ag₅SbSe₄ (structure by analogy)"]}}, "ground_state": {"method": "r²SCAN", "program": "our DFT code", "energy_above_hull_meV_per_atom": 18, "magnetic_order": "none"}, "notes_on_the_results": {"notes": ["Aligned by the mean electrostatic potential, HSE06's valence-band top lies 0.22 eV below r²SCAN's, and its conduction-band bottom 0.07 eV above r²SCAN's, whose gap is 0.37 eV with the supercell's settings. These values leave out spin–orbit coupling, which narrows the ground state's gap by 0.08 eV. Unless it is said below, a deep level stays put while those edges move, so its depth changes by that edge's shift.", "The level (0/−1) is shallow: no deeper state of its hole was found by a search that began in PBEsol, and a hydrogen-like model with a calculated band mass of 0.31 free-electron masses binds it by under 0.01 eV.", "At a charge of −1, it has 6 Se at 3.02 Å, where Bi had 6 Se at 2.95 Å.", "These energies put the crystal 18 meV per atom above its competing phases of other formulas, which is within the functional's error, so it is taken as level with them, which narrows the chemical potentials' range or fixes them.", "With the Fermi level at the valence-band top, the formation energy is 0.48 eV at a charge of +1. By these runs that charge is never stable, and in a larger cell the defect may not keep it.", "With the Fermi level less than 0.49 eV below the conduction-band bottom its energy is below zero, so it would form until it had pushed the Fermi level back."]}, "run_times": {"this_property": ["Our DFT code, HSE06 single point with band energies (16 atoms, 48 k-points, bands at 9 k-points): 6.2 min on 16 vCPUs (Intel Xeon).", "Our DFT code, HSE06 single point (16 atoms, 48 k-points): 3.6 min on 16 vCPUs (Intel Xeon).", "Our DFT code, r²SCAN single point with band energies (16 atoms, 48 k-points, bands at 4 k-points): 32 s on 4 vCPUs (Intel Xeon).", "Our DFT code, r²SCAN DFPT Γ-point phonons, permittivity and Born charges with their ground state (16 atoms, 72 k-points, 7×7×7 k-mesh for the density and further k-points of its own for the field's response): 9.0 min on 16 vCPUs (Intel Xeon).", "Our DFT code, r²SCAN DFPT Γ-point phonons with their ground state (16 atoms, 6×6×6 k-mesh): 6.0 min on 16 vCPUs (Intel Xeon).", "pydefect, finite-size charge corrections, 8 runs: 3 to 4 s each on 4 vCPUs (AMD EPYC), summing to 25 s.", "Its runs, timed or not, include those on the perfect crystal, and any on an element, but not those behind its hull of competing phases."]}}